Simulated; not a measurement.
{"formula": "Ti4CP2N", "space_group": "P-3m1", "property": "relaxed structure and formation energy", "method": {"name": "r²SCAN", "program": "dft", "known_error": "On compounds other than oxides and halides in our tests, it missed measured formation enthalpies by 0.06 eV per atom and volumes by 1.6% on average. Its competing phases and elements may have used any of our builds. Put on one zero, their energies agreed within 0.13 meV per atom in nine of ten, but about one magnetic run in fifty ended in another state."}, "notes": ["A learned potential took the relaxation's first steps, and DFT finished it. No distortion of lower symmetry was looked for, except any that an order of spins or orbitals brings, so the crystal may be unstable against one.", "The hull is built from a list of measured and predicted phases of these elements, in the same method. Most of those were relaxed by a learned potential and then loosely by DFT, which in a few left the potential's cell as it was.", "In our tests the cohesive energies of 22 transition metals missed by 0.4 eV per atom on average, and a compound carries its elements' errors in proportion.", "The states at the Fermi level are averaged over about 0.1 eV.", "A label such as Ti1 counts that element's sites, in the structure's order.", "Our list of phases has no other structure of this formula, so none was compared."], "values": {"formation_energy_eV_per_atom": -1.35, "energy_above_hull_meV_per_atom": 60, "cohesive_energy_eV_per_atom": 6.09, "band_gap_eV": 0.0, "states_at_fermi_level_per_eV_per_atom": 0.43, "unenhanced_sommerfeld_coefficient_mJ_per_K2_per_mol_of_atoms": 1.02, "density_g_per_cm3": 4.69, "volume_Å3_per_atom": 12.37, "magnetic_order": "none", "dimensions_of_bonding": 3, "is_polar": false, "nearest_neighbours_Å": {"Ti–N": 2.15, "Ti–C": 2.17, "Ti–P": 2.49}, "neighbours": {"Ti1": "3 C at 2.17 Å, 3 P at 2.51 Å and 10 Ti (3 at 2.95, 6 at 3.17 and 1 at 3.39 Å) [TiC₃P₃ octahedron, angles 79 to 94°]", "Ti2": "3 N at 2.15 Å, 3 P at 2.49 Å and 10 Ti (3 at 2.90, 6 at 3.17 and 1 at 3.39 Å) [TiN₃P₃ octahedron, angles 79 to 95°]", "C": "6 Ti at 2.17 Å", "P": "6 Ti (3 at 2.49 and 3 at 2.51 Å)", "N": "6 Ti at 2.15 Å"}, "lowest_mixture_of_other_formulas": [{"formula": "TiP", "space_group": "P6_3/mmc", "share_of_atoms": 0.5, "formation_energy_eV_per_atom": -1.314, "structure_is_from": "the Materials Project"}, {"formula": "Ti2CN", "space_group": "I4_1/amd", "share_of_atoms": 0.5, "formation_energy_eV_per_atom": -1.506, "structure_is_from": "our own calculations"}], "energy_above_that_mixture_meV_per_atom": 60}, "structure": {"cell": {"a": 3.174, "c": 11.339}, "sites": [["Ti", "2d", "1/3", "2/3", 0.1021], ["Ti", "2d", "1/3", "2/3", 0.4012], ["C", "1a", 0, 0, 0], ["P", "2d", "1/3", "2/3", 0.747], ["N", "1b", 0, 0, 0.5]], "relaxed_in": "r²SCAN", "before_relaxation": {"source": "a calculated one from the Open Quantum Materials Database", "space_group": "P-3m1", "cell": {"a": 3.165, "c": 11.407}, "sites": [["Ti", "2d", "1/3", "2/3", 0.1016], ["Ti", "2d", "1/3", "2/3", 0.4015], ["C", "1a", 0, 0, 0], ["P", "2d", "1/3", "2/3", 0.7476], ["N", "1b", 0, 0, 0.5]]}}, "notes_on_the_results": {"notes": ["Through its 3 C and 3 P, Ti1 shares a face with 1 Ti, edges with 9 Ti, and corners with 9 Ti (Ti–C/P–Ti 137 to 180°). Through its 3 P and 3 N, Ti2 shares a face with 1 Ti, edges with 9 Ti, and corners with 9 Ti (Ti–N/P–Ti 137 to 180°).", "The formation energy is relative to ω-Ti (lower in r²SCAN than its usual form), graphite, black P (measured enthalpies usually start from red P or else from white P, which lies higher) and N₂ molecules.", "No lower state came from starting with parallel spins."]}, "run_times": {"relaxation_and_ground_state": ["The learned potential PET-MAD, first guess at the structure, which DFT may not use (8 atoms): 15 s on 4 vCPUs (AMD EPYC).", "r²SCAN single point, 5 runs (8 atoms): from 6 s (98 k-points, spin-polarised) to 9 s (1,215 k-points) on 4 vCPUs, summing to 37 s.", "r²SCAN relaxation (8 atoms, 576 k-points, 5 steps): 6 s on 16 vCPUs (AMD EPYC).", "r²SCAN single point with band energies (8 atoms, 576 k-points, bands at 230 k-points): 6 s on 16 vCPUs (AMD EPYC).", "Together these used 6.7 vCPU-minutes."]}}